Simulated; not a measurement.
{"formula": "Au2Cl13", "space_group": "P-1", "property": "relaxed structure and formation energy", "method": {"name": "r²SCAN+rVV10", "program": "dft", "known_error": "On crystals of molecules or chains in our tests, it missed measured formation enthalpies by 0.07 eV per atom and volumes by 3% on average. Its competing phases and elements may have used any of our builds. Put on one zero, their energies agreed within 0.13 meV per atom in nine of ten, but about one magnetic run in fifty ended in another state."}, "notes": ["The values with spin–orbit coupling rest on a further run, with no atom moved and the spins started along c. All the others leave it out.", "The hull is built from a list of measured and predicted phases of these elements, in the same method. Most of those were relaxed by a learned potential and then loosely by DFT, which in a few left the potential's cell as it was.", "In our tests the cohesive energies of 22 transition metals missed by 0.4 eV per atom on average, and a compound carries its elements' errors in proportion.", "The states at the Fermi level are averaged over about 0.1 eV.", "The cohesive energy is relative to free atoms, and not to free molecules.", "A label such as Cl1 counts that element's sites, in the structure's order.", "The formation energy is relative to fcc Au and Cl₂ molecules.", "Our list of phases has no other structure of this formula, so none was compared.", "DFT overbinds the Cl₃⁻ ion. In our test of the free ion, Cl⁻ and Cl₂ bind by 1.07 eV in CCSD(T), but by 1.50 in r²SCAN and 1.29 in HSE06. So a crystal that holds it can seem more stable than it is, by about that difference for each ion. In our tests on three salts of Br₃⁻ and I₃⁻, which are measured from the solid halogens, r²SCAN and HSE06 differed by under 0.1 eV, against 0.6 to 0.7 for those of F₃⁻.", "The crystal's molecules are separate and have unpaired electrons, so the run could miss a gap that needs those to stay on their own molecules, or the molecules to distort or pair up.", "Without a U, r²SCAN+rVV10 can turn an insulating oxide or halide with moments into a metal.", "r²SCAN+rVV10 can give a metal moments that are too large, or that the real one lacks, and can choose the wrong order."], "caution": "Some of these results are doubtful; see the notes after them.", "structure": {"cell": {"a": 6.819, "b": 8.664, "c": 8.76, "alpha": 67.94, "beta": 54.54, "gamma": 84.44}, "sites": [["Au", "2i", 0.1547, 0.4605, 0.7456], ["Cl", "1a", 0, 0, 0], ["Cl", "2i", 0.0554, 0.222, 0.7248], ["Cl", "2i", 0.1563, 0.4287, 0.2646], ["Cl", "2i", 0.2568, 0.6978, 0.7575], ["Cl", "2i", 0.3136, 0.961, 0.4009], ["Cl", "2i", 0.367, 0.1168, 0.1378], ["Cl", "2i", 0.4689, 0.3482, 0.7545]], "relaxed_in": "r²SCAN+rVV10", "before_relaxation": {"source": "a calculated one from the Open Quantum Materials Database", "space_group": "P-1", "cell": {"a": 7.383, "b": 7.88, "c": 9.229, "alpha": 65.28, "beta": 71.85, "gamma": 84.75}, "sites": [["Au", "2i", 0.1765, 0.482, 0.7063], ["Cl", "1a", 0, 0, 0], ["Cl", "2i", 0.097, 0.1919, 0.7205], ["Cl", "2i", 0.1222, 0.4181, 0.3069], ["Cl", "2i", 0.2589, 0.7687, 0.6817], ["Cl", "2i", 0.3531, 0.9931, 0.3157], ["Cl", "2i", 0.4091, 0.1617, 0.0694], ["Cl", "2i", 0.4772, 0.3857, 0.7313]]}}, "values": {"formation_energy_eV_per_atom": -0.293, "energy_above_hull_meV_per_atom": 46, "cohesive_energy_eV_per_atom": 1.94, "band_gap_eV": 0.0, "states_at_fermi_level_per_eV_per_atom": 0.34, "unenhanced_sommerfeld_coefficient_mJ_per_K2_per_mol_of_atoms": 0.79, "density_g_per_cm3": 3.68, "volume_Å3_per_atom": 25.71, "magnetic_order": "ferromagnetic", "kind_of_order_is_decided_in_this_method": false, "net_moment_μB_per_formula_unit": 0.99, "formation_energy_with_spin_orbit_eV_per_atom": -0.301, "band_gap_with_spin_orbit_eV": 0.0, "states_at_fermi_level_with_spin_orbit_per_eV_per_atom": 0.36, "dimensions_of_bonding": 0, "is_polar": false, "nearest_neighbours_Å": {"Cl–Cl": 2.01, "Au–Cl": 2.28}, "neighbours": {"Au": "4 Cl at 2.28 to 2.34 Å [AuCl₄ square]", "Cl1": "2 Cl at 2.29 Å (180° apart)", "Cl2": "1 Cl at 2.29 Å and 1 Au at 2.34 Å (Cl–Cl–Au 105°)", "Cl3, Cl4 and Cl7": "1 Au at 2.28 to 2.30 Å", "Cl5 and Cl6": "1 Cl at 2.01 Å"}, "shortest_distances_of_other_pairs_Å": {"Au–Au": 3.99}, "lowest_mixture_of_other_formulas": [{"formula": "AuCl3", "space_group": "P2_1/c", "share_of_atoms": 0.533, "formation_energy_eV_per_atom": -0.454, "structure_is_from": "the Materials Project"}, {"formula": "Cl2", "space_group": "Cmce", "share_of_atoms": 0.467, "formation_energy_eV_per_atom": -0.207, "structure_is_from": "the Materials Project"}], "energy_above_that_mixture_meV_per_atom": 46}, "notes_on_the_results": {"notes": ["DFT reaches this structure both by itself and after a learned potential has taken the relaxation's first steps. No distortion of lower symmetry was looked for, except any that an order of spins or orbitals brings, so the crystal may be unstable against one.", "The crystal's relaxation moved far from the starting structure.", "The strongest bonds, judged by their lengths, form separate Au₂Cl₉ and Cl₂ groups, and the shortest contact between those is Cl–Cl at 2.88 Å.", "The magnetic order is undecided, since the lowest states are too close to rank with confidence."]}, "run_times": {"relaxation_and_ground_state": ["The learned potential PET-MAD, first guess at the structure, which DFT may not use (15 atoms): 18 s on 4 vCPUs (AMD EPYC).", "r²SCAN+rVV10 single point, 12 runs: from 4 s (15 atoms, 60 k-points, light settings) to 13 s (30 atoms, 32 k-points, spin-polarised, light settings) on 16 vCPUs (AMD EPYC), summing to 91 s.", "r²SCAN+rVV10 relaxation, 7 runs (15 atoms): from 8 s (45 k-points, spin-polarised, 2 steps) to 49 s (120 k-points, spin-polarised, 10 steps) on 16 vCPUs (AMD EPYC), summing to 3.5 min.", "r²SCAN+rVV10 single point with band energies, 2 runs (15 atoms, 270 k-points, spin-polarised): 25 s (bands at 59 k-points) and 44 s (bands at 364 k-points) on 16 vCPUs (AMD EPYC).", "r²SCAN+rVV10 single point with density of states (15 atoms, 60 k-points, 480-point k-mesh for the density of states, spin-polarised): 15 s on 16 vCPUs (AMD EPYC).", "r²SCAN+rVV10+SOC single point with density of states (15 atoms, 60 k-points, 480-point k-mesh for the density of states): 63 s on 16 vCPUs (AMD EPYC).", "Together these used 2.0 vCPU-hours."]}}